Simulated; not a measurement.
{"material": "AlN with Be on 25% of the cation sites and Hf on 25% of the cation sites, stress-free", "series": ["AlN with 12 X on cation sites and 12 Hf on cation sites, in a cell of 48 formula units, stress-free: the element X changes", "AlN with 12 Be on cation sites and 12 X on cation sites, in a cell of 48 formula units, stress-free: the element X changes", "AlN with n Be on cation sites and n Hf on cation sites, in a cell of 48 formula units, stress-free: the number n changes"], "method": "Plane-wave PAW DFT in our DFT code, with static nuclei, in a neutral periodic cell of 48 formula units, Al24Be12Hf12N48. Structures were searched with the learned potential PET-MAD, which also proposed the steps, and relaxed on r²SCAN+rVV10's forces at the k-point (¼, ¼, ¼). Values in r²SCAN, PBEsol and LDA are each relaxed again in that functional, on its own lattice, and HSE06's are single points on the r²SCAN+rVV10 structures. Energies, gaps and charges are taken on four k-points that include Γ, after a search for lower electronic states, which also tries spin in the main method, and in the others if the gap is narrow. A gap is between the last filled and the first empty level there, a defect's included. The smooth cutoff is centred at 570 eV, or 510 eV in HSE06. The cell's size and c/a are free, and it keeps its hexagonal or cubic shape. The cations are in one fixed quasi-random arrangement. Coordinations are Hoppe's effective ones, with their weighted bond lengths. The layered structure is the wurtzite's own cell, relaxed with each column's mean buckling held at zero, so it needn't be a minimum. Rock salt and zinc blende have a quasi-random arrangement of their own. Two cells' levels are lined up by the mean electrostatic potential at their N atoms. There is no vibrational, surface or interface energy.", "known_errors": ["The checks against measurements give mean differences, for r²SCAN+rVV10 unless another method is named. Our marks were set beforehand. A value's is in brackets, and changes between compositions or stresses have to be within 50% of their size, with 80% going the right way.", "The lattice constant a, against AlScN and GaScN films: 0.8% off on 13 values (mark 1%); the changes are 31% off; 9 of 9 go the right way. This met our marks.", "The ratio c/a, against AlScN, AlBN, GaScN and ZnMgO films: 0.9% off on 20 values (mark 1.5%); the changes are 33% off; 12 of 12 go the right way. This met our marks.", "The HSE06 gap, against AlScN, AlBN, AlYN and ZnMgO films: 12% off on 13 values (mark 10%); the changes are 39% off; 7 of 8 go the right way. This missed our marks.", "The dopant's share past which rock salt is lower than wurtzite, against where it first appears in films: 33% off on 4 values (mark 25%). This missed our marks. It's 49% against 35 to 40% in AlScN, 37% against 58% in ZnMgO, and 19% against 30% in AlCrN.", "Other dopants weren't checked, nor the effects of vacancies or strain.", "VASP's r²SCAN+rVV10 differs by 1% on 7 energies (of 339 meV per formula unit on average).", "In undoped crystals, on 33 energies (of 350 meV per formula unit on average), the differences from the RPA are 3% for r²SCAN+rVV10, 5% for r²SCAN, 9% for PBEsol, 6% for LDA and 4% for HSE06.", "A doped cell's stress-free phases are searched twice, the second time harder. So a lower form may remain.", "Another quasi-random arrangement of the dopants changed 36 energies between phases by 5% on average, and 27 meV per formula unit at most."], "energy_over_the_wurtzite_phase_meV_per_formula_unit": {"layered hexagonal (held flat)": {"r²SCAN+rVV10": 147.0, "r²SCAN": 153.5, "HSE06": 147.1, "methods_agree_on_the_sign": "yes among these, but the wurtzite phase isn't kept in PBEsol and LDA"}, "rock salt": {"r²SCAN+rVV10": 193.7, "r²SCAN": 224.9, "HSE06": 192.9, "methods_agree_on_the_sign": "yes among these, but the wurtzite phase isn't kept in PBEsol and LDA"}, "zinc blende": {"r²SCAN+rVV10": 121.7, "r²SCAN": 121.8, "HSE06": 132.9, "methods_agree_on_the_sign": "yes among these, but the wurtzite phase isn't kept in PBEsol and LDA"}}, "lowest_of_these": {"r²SCAN+rVV10": "wurtzite", "r²SCAN": "wurtzite", "HSE06": "wurtzite"}, "changes": {"from": "AlN, stress-free", "the layered hexagonal (held flat) phase's energy over the wurtzite phase's, in meV per formula unit": {"r²SCAN+rVV10": -70.4, "r²SCAN": -73.9, "HSE06": -68.8, "methods_agree_on_the_sign": "yes among these, but the wurtzite phase isn't kept in PBEsol and LDA"}, "the rock salt phase's energy over the wurtzite phase's, in meV per formula unit": {"r²SCAN+rVV10": -107.2, "r²SCAN": -117.3, "HSE06": -97.5, "methods_agree_on_the_sign": "yes among these, but the wurtzite phase isn't kept in PBEsol and LDA"}, "the zinc blende phase's energy over the wurtzite phase's, in meV per formula unit": {"r²SCAN+rVV10": 73.8, "r²SCAN": 73.5, "HSE06": 80.6, "methods_agree_on_the_sign": "yes among these, but the wurtzite phase isn't kept in PBEsol and LDA"}, "the wurtzite phase's gap, in eV": {"r²SCAN+rVV10": -2.18, "r²SCAN": -2.11, "HSE06": -2.15, "methods_agree_on_the_sign": "yes among these, but the wurtzite phase isn't kept in PBEsol and LDA"}, "the wurtzite phase's last filled and first empty levels, in eV": {"HSE06": [0.8, -1.35]}}, "phases": {"wurtzite": {"search": "PET-MAD relaxed 67 starts, of which 41 kept this phase, and r²SCAN+rVV10 refined 5.", "r²SCAN+rVV10": {"a_A": 3.213, "c_A": 4.825, "c_over_a": 1.502, "mean_u": 0.4007, "least_and_most_buckling_of_a_column_A": [-0.06, 0.72], "volume_per_cation_site_A3": 21.57, "by_element": {"Al": {"coordination": 3.9, "bond_A": 1.894, "bader_charge_e": 2.5}, "Be": {"coordination": 3.3, "bond_A": 1.757, "bader_charge_e": 1.73}, "Hf": {"coordination": 4.2, "bond_A": 2.065, "bader_charge_e": 2.35}, "N": {"coordination": 3.6, "bond_A": 1.891, "bader_charge_e": -2.27}}}, "r²SCAN": {"a_A": 3.22, "c_A": 4.836}, "gap_eV": {"r²SCAN+rVV10": 2.71, "r²SCAN": 2.79, "HSE06": 3.48}}, "layered hexagonal (held flat)": {"r²SCAN+rVV10": {"a_A": 3.328, "c_A": 4.37, "c_over_a": 1.313, "mean_u": 0.5, "least_and_most_buckling_of_a_column_A": [0.0, 0.0], "volume_per_cation_site_A3": 20.96, "by_element": {"Al": {"coordination": 4.2, "bond_A": 1.939, "bader_charge_e": 2.51}, "Be": {"coordination": 2.8, "bond_A": 1.753, "bader_charge_e": 1.74}, "Hf": {"coordination": 4.6, "bond_A": 2.079, "bader_charge_e": 2.34}, "N": {"coordination": 3.8, "bond_A": 1.924, "bader_charge_e": -2.28}}}, "r²SCAN": {"a_A": 3.333, "c_A": 4.381}, "PBEsol": {"a_A": 3.333, "c_A": 4.35}, "LDA": {"a_A": 3.307, "c_A": 4.309}, "gap_eV": {"r²SCAN+rVV10": 0.92, "r²SCAN": 0.97, "PBEsol": 0.63, "LDA": 0.54, "HSE06": 1.6}, "last_filled_and_first_empty_levels'_shifts_from_the_wurtzite_phase_eV": {"HSE06": [1.52, -0.36]}}, "rock salt": {"search": "PET-MAD relaxed 59 starts, of which 59 kept this phase, and r²SCAN+rVV10 refined 7.", "r²SCAN+rVV10": {"a_A": 4.219, "volume_per_cation_site_A3": 18.78, "by_element": {"Al": {"coordination": 5.5, "bond_A": 2.038, "bader_charge_e": 2.53}, "Hf": {"coordination": 5.7, "bond_A": 2.151, "bader_charge_e": 2.42}, "Be": {"coordination": 3.0, "bond_A": 1.714, "bader_charge_e": 1.73}, "N": {"coordination": 4.2, "bond_A": 1.959, "bader_charge_e": -2.3}}}, "r²SCAN": {"a_A": 4.231}, "PBEsol": {"a_A": 4.211}, "LDA": {"a_A": 4.177}, "gap_eV": {"r²SCAN+rVV10": 2.18, "r²SCAN": 2.24, "PBEsol": 1.66, "LDA": 1.6, "HSE06": 2.89}, "last_filled_and_first_empty_levels'_shifts_from_the_wurtzite_phase_eV": {"HSE06": [0.21, -0.39]}}, "zinc blende": {"search": "PET-MAD relaxed 51 starts, of which 51 kept this phase, and r²SCAN+rVV10 refined 2.", "r²SCAN+rVV10": {"a_A": 4.427, "volume_per_cation_site_A3": 21.69, "by_element": {"Al": {"coordination": 4.0, "bond_A": 1.897, "bader_charge_e": 2.48}, "Hf": {"coordination": 4.0, "bond_A": 2.032, "bader_charge_e": 2.29}, "Be": {"coordination": 3.7, "bond_A": 1.82, "bader_charge_e": 1.73}, "N": {"coordination": 3.8, "bond_A": 1.908, "bader_charge_e": -2.25}}}, "r²SCAN": {"a_A": 4.436}, "PBEsol": {"a_A": 4.427}, "LDA": {"a_A": 4.39}, "gap_eV": {"r²SCAN+rVV10": 2.32, "r²SCAN": 2.38, "PBEsol": 1.88, "LDA": 1.85, "HSE06": 2.96}, "last_filled_and_first_empty_levels'_shifts_from_the_wurtzite_phase_eV": {"HSE06": [-0.27, -0.79]}}}, "r²SCAN+rVV10_structure_of_the_wurtzite_phase": {"cell_A": [[9.639, 0.0, 0.0], [0.0, 11.13, 0.0], [0.0, 0.0, 9.651]], "fractional_positions": {"Al": "0.0071 0.0105 0.0153; 0.1668 0.2456 0.0143; 0.0063 0.0072 0.4942; 0.1645 0.2399 0.5016; 0.0092 0.1681 0.7527; 0.1799 0.4024 0.7487; 0.0049 0.6704 0.2510; 0.9999 0.4932 0.5128; 0.9955 0.6575 0.7473; 0.3222 0.1631 0.2557; 0.4939 0.4003 0.2516; 0.4993 0.2399 0.5254; 0.4861 0.9256 0.2449; 0.4869 0.9492 0.7561; 0.8413 0.2382 0.9996; 0.6697 0.0008 0.4967; 0.8378 0.2418 0.5060; 0.6755 0.1664 0.7575; 0.8285 0.4075 0.7526; 0.6599 0.4936 0.9911; 0.8482 0.9217 0.2468; 0.6689 0.4908 0.5143; 0.8363 0.7470 0.4941; 0.6815 0.6585 0.7637", "Be": "0.0151 0.1617 0.2630; 0.1770 0.3909 0.2703; 0.1706 0.9527 0.2622; 0.1753 0.9676 0.7672; 0.3215 0.0135 0.0119; 0.3085 0.0246 0.5192; 0.3013 0.1530 0.7624; 0.5042 0.4210 0.7594; 0.3380 0.4896 0.9509; 0.3043 0.6363 0.7697; 0.6680 0.9963 0.0088; 0.8420 0.7600 0.0108", "Hf": "0.0105 0.4974 0.9868; 0.1561 0.7679 0.9678; 0.1686 0.7669 0.5134; 0.4881 0.2465 0.9571; 0.5006 0.7634 0.9579; 0.3235 0.6536 0.2101; 0.3334 0.4888 0.4856; 0.5076 0.7553 0.5152; 0.6641 0.1584 0.2321; 0.8418 0.4097 0.2492; 0.6719 0.6693 0.2209; 0.8379 0.9164 0.7539", "N": "0.0093 0.0092 0.2084; 0.1597 0.2493 0.2084; 0.9974 0.1674 0.4451; 0.1491 0.4047 0.4526; 0.0134 0.0050 0.6946; 0.1710 0.2437 0.6957; 0.0036 0.1700 0.9458; 0.1891 0.4073 0.9432; 0.0095 0.5081 0.1970; 0.1548 0.7545 0.1877; 0.9994 0.6602 0.4506; 0.1745 0.9368 0.4420; 0.0005 0.4900 0.7130; 0.1711 0.7284 0.7235; 0.9763 0.6738 0.9398; 0.1694 0.9434 0.9374; 0.3246 0.0042 0.1921; 0.4844 0.2460 0.1835; 0.3364 0.1687 0.4521; 0.5193 0.4000 0.4496; 0.3222 0.0112 0.6913; 0.5140 0.2576 0.7228; 0.3112 0.1569 0.9398; 0.4935 0.4313 0.9389; 0.3244 0.4756 0.2462; 0.4958 0.7616 0.1845; 0.3341 0.6732 0.4380; 0.5107 0.9196 0.4413; 0.3372 0.4999 0.7026; 0.5198 0.7600 0.7298; 0.3255 0.6481 0.9614; 0.5006 0.9430 0.9492; 0.6686 0.9819 0.1935; 0.8507 0.2381 0.1945; 0.6687 0.1658 0.4497; 0.8347 0.4125 0.4618; 0.6610 0.0086 0.6919; 0.8384 0.2455 0.7014; 0.6805 0.1527 0.9591; 0.8249 0.4052 0.9535; 0.6547 0.4855 0.1896; 0.8508 0.7574 0.1959; 0.6758 0.6556 0.4419; 0.8387 0.9141 0.4523; 0.6677 0.4982 0.7081; 0.8359 0.7367 0.6882; 0.6851 0.6641 0.9664; 0.8388 0.9149 0.9615"}}, "notes_on_the_results": {"doubts": ["In PBEsol, the wurtzite phase had 1 of its 24 columns turn over. It ended with a mean buckling of 0.46 Å, 0 columns flat, and its atoms 0.17 Å rms sideways from their sites.", "In LDA, the wurtzite phase had 1 of its 24 columns turn over. It ended with a mean buckling of 0.45 Å, 0 columns flat, and its atoms 0.17 Å rms sideways from their sites."]}, "run_times": ["one phase's search with PET-MAD, and its r²SCAN+rVV10 relaxations in our DFT code, 6 runs (96 atoms): 162 to 755 s each on 8 vCPUs (AMD EPYC, AMD EPYC 9755, Intel Xeon).", "one route's r²SCAN+rVV10 relaxations and elastic bands in our DFT code, with starts and steps from PET-MAD (96 atoms): 1,267 s on 8 vCPUs (AMD EPYC 9755).", "r²SCAN+rVV10 single points in our DFT code, with a search for lower electronic states and Bader charges (96 atoms): 894 s on 8 vCPUs (AMD EPYC 9755).", "the phases, bands and saddle relaxed again in r²SCAN, in our DFT code, with steps from PET-MAD (96 atoms): 901 s on 8 vCPUs (AMD EPYC 9755).", "r²SCAN single points in our DFT code, with a search for lower electronic states (96 atoms): 409 s on 8 vCPUs (AMD EPYC 9755).", "the phases, bands and saddle relaxed again in PBEsol, in our DFT code, with steps from PET-MAD (96 atoms): 218 s on 8 vCPUs (AMD EPYC 9755).", "PBEsol single points in our DFT code, with a search for lower electronic states (96 atoms): 216 s on 8 vCPUs (AMD EPYC 9755).", "the phases, bands and saddle relaxed again in LDA, in our DFT code, with steps from PET-MAD (96 atoms): 158 s on 8 vCPUs (AMD EPYC 9755).", "LDA single points in our DFT code, with a search for lower electronic states (96 atoms): 140 s on 8 vCPUs (AMD EPYC 9755).", "HSE06 single points in our DFT code, with a search for lower electronic states (96 atoms): 72 s on one H100."]}